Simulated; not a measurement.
{"formula": "Li3WF7", "space_group": "R3m", "property": "electric field gradients and quadrupole couplings", "method": {"name": "r²SCAN+U (U = 3 eV on W)", "program": "dft", "known_error": "In our tests on 74 crystals, none a known magnet or with a U, 83 quadrupole couplings lay typically 10% from the measured ones, but small ones can be far off, and in four salts with nearly degenerate d orbitals Fe's Mössbauer splittings were mostly 1.6 to 3 times too large."}, "notes": ["The gradients are for atoms at rest. Vzz is the tensor's principal value of largest size. A coupling is the size of eQVzz/h, for the isotope's tabulated quadrupole moment Q (Stone, IAEA, INDC(NDS)-0833, 2021). A site's number counts its element's sites in the structure's order.", "Spin–orbit coupling is left out, which can move the gradients at and beside W. In our tests it moved some heavy elements' by next to nothing, and Bi's in Bi₂Se₃ by over half.", "We haven't compared a gradient at W with measurement, so the known error doesn't cover it.", "The gradients are those of the magnetic state, whose order, uneven filling of the orbitals or slight distortion can give a site a gradient or an asymmetry that the structure's symmetry forbids. Where it makes a site's atoms differ, the largest is given. An NQR line leaves out the hyperfine field of that order, which would split it.", "The remaining notes are on the crystal's structure and ground state.", "The gap in r²SCAN+U may be too narrow, but a U on Mo or W can also open a gap in a crystal that is really a metal.", "The magnetic orders were compared without spin–orbit coupling, which is strong on W, and can change which is lowest.", "r²SCAN+U can choose the wrong magnetic order, or give one to a crystal that really has none."], "caution": "The crystal's structure or ground state is in some doubt; see the notes after the results.", "structure": {"cell": {"a": 7.524, "c": 7.976}, "sites": [["Li", "9b", 0.1399, 0.8601, 0], ["W", "3a", 0, 0, 0.6787], ["F", "3a", 0, 0, 0.9382], ["F", "9b", 0.1515, 0.8485, 0.7588], ["F", "9b", 0.2139, 0.7861, 0.1925]], "relaxed_in": "r²SCAN+U (U = 3 eV on W)", "starting_structure": "a calculated one from the Alexandria database"}, "values": {"sites": {"Li": {"Vzz_1e21_V_per_m2": -0.179, "asymmetry": 0.02, "Vzz_axis": "towards a neighbouring F", "isotope": "7Li", "quadrupole_coupling_size_MHz": 0.173, "highest_NQR_line_MHz": 0.086}, "W": {"Vzz_1e21_V_per_m2": 18.4, "asymmetry": 0.0}, "F1": {"Vzz_1e21_V_per_m2": 9.18, "asymmetry": 0.0}, "F2": {"Vzz_1e21_V_per_m2": 9.05, "asymmetry": 0.12}, "F3": {"Vzz_1e21_V_per_m2": 9.99, "asymmetry": 0.49}}}, "ground_state": {"method": "r²SCAN+U", "program": "dft", "energy_above_hull_meV_per_atom": 55, "magnetic_order": "ferromagnetic", "kind_of_order_is_decided_in_this_method": false}, "notes_on_the_results": {"notes": ["Among the atoms of Li, Vzz lies along 3 different directions.", "The remaining notes are on the crystal's structure and ground state.", "The magnetic order is undecided, since the lowest states are too close to rank with confidence.", "The gap depends on the order: in r²SCAN+U and on the same k-points, another state, with opposed spins and no net moment, has a gap that is 0.15 eV wider.", "The electrons with a U may settle in several states, and this is the lowest that a search found in this cell."]}, "run_times": {"this_property": ["r²SCAN+U single point with electric field gradients (11 atoms, 432 k-points, spin-polarised): 65 s on 4 vCPUs (Intel Xeon)."]}}